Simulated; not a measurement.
{"formula": "CeHf3O8", "space_group": "P1", "property": "Seebeck coefficient against doping and temperature", "of": {"carriers": "holes"}, "method": {"name": "Boltzmann equation at a constant relaxation time, on r²SCAN's bands with spin–orbit coupling", "program": "The DFT code and BoltzTraP2 26.3.1", "known_error": "In our only tests with gaps over 1 eV in r²SCAN, on three oxides and TiCoSb, whose gaps reach 2.2 eV, it fell short of all 14 measured coefficients, typically by a third."}, "notes": ["BoltzTraP2 interpolated the bands from 269 k-points that symmetry leaves distinct, and misses further points near the edges by about 1 meV.", "Each mass is that of one parabolic band with as many holes and the same conductivity or Seebeck coefficient.", "The values without an axis are for grains of all orientations side by side. In so low a symmetry the axes are the conductivity's principal ones, which are found anew at each doping and temperature.", "While one sign of carrier conducts, the coefficient depends on how the relaxation time changes with energy, and not on its length. The second set of values has scattering in proportion to the density of states, which in doped crystals missed measurements by more, nearly always falling short, and sometimes had the wrong sign.", "Doping only moves the Fermi level in the static crystal's bands, which is crude at 10²¹ per cm³. Phonon drag and polarons are left out, and whether the crystal can be so doped or so heated isn't calculated.", "The remaining notes are on the crystal's structure and ground state.", "The gap in r²SCAN is typically 20 to 30% too narrow, by our tests.", "With spin–orbit coupling a gap in r²SCAN is usually too narrow, so it needn't be nearer the real one than the gap without."], "caution": "Some of these results are doubtful; see the notes after them.", "values": {"net_doping_per_cm3": [1e+18, 1e+19, 1e+20, 1e+21], "seebeck_coefficient_microvolt_per_K": {"300 K": [658, 460, 267, 110], "600 K": [768, 570, 373, 191], "900 K": [827, 629, 431, 240]}, "seebeck_coefficient_with_scattering_by_density_of_states_microvolt_per_K": {"300 K": [585, 387, 196, 43], "600 K": [687, 488, 292, 112], "900 K": [751, 552, 355, 166]}, "seebeck_coefficient_by_axis_microvolt_per_K": {"best conducting": {"300 K": [654, 457, 264, 110], "600 K": [766, 568, 371, 189], "900 K": [820, 622, 424, 232]}, "second": {"300 K": [657, 459, 265, 99], "600 K": [758, 560, 363, 179], "900 K": [825, 626, 429, 239]}, "third": {"300 K": [687, 490, 298, 137], "600 K": [802, 604, 407, 222], "900 K": [864, 666, 468, 275]}}, "conductivity_over_relaxation_time_1e18_per_ohm_m_s": {"300 K": [0.01, 0.1, 0.99, 8.0], "600 K": [0.0072, 0.072, 0.71, 6.3], "900 K": [0.0054, 0.054, 0.53, 5.0]}, "conductivity_over_relaxation_time_by_axis_1e18_per_ohm_m_s": {"best conducting": {"300 K": [0.02, 0.2, 2.0, 16], "600 K": [0.014, 0.14, 1.4, 12], "900 K": [0.01, 0.1, 1.0, 9.5]}, "second": {"300 K": [0.0075, 0.075, 0.73, 5.9], "600 K": [0.005, 0.05, 0.49, 4.2], "900 K": [0.0036, 0.036, 0.36, 3.3]}, "third": {"300 K": [0.0026, 0.026, 0.26, 2.6], "600 K": [0.0024, 0.024, 0.24, 2.3], "900 K": [0.0021, 0.021, 0.21, 2.1]}}, "fermi_level_below_the_valence_band_top_eV": {"300 K": [-0.13, -0.07, -0.01, 0.08], "600 K": [-0.34, -0.22, -0.1, 0.04], "900 K": [-0.57, -0.39, -0.21, -0.02]}, "conductivity_mass_in_electron_masses": {"300 K": [2.8, 2.8, 2.9, 3.5], "600 K": [3.9, 3.9, 4.0, 4.5], "900 K": [5.2, 5.2, 5.3, 5.7]}, "seebeck_mass_in_electron_masses": {"300 K": [3.6, 3.6, 3.6, 4.1], "600 K": [4.2, 4.2, 4.2, 4.4], "900 K": [4.4, 4.4, 4.4, 4.5]}, "highest_power_factor_over_relaxation_time_1e10_W_per_m_K2_s": {"300 K": 10, "600 K": 23, "900 K": 28}, "doping_at_that_power_factor_per_cm3": {"300 K": 6e+20, "600 K": 1e+21, "900 K": 1e+21}, "seebeck_coefficient_at_that_power_factor_microvolt_per_K": {"300 K": 138, "600 K": 191, "900 K": 240}, "gap_of_these_bands_eV": 2.08}, "structure": {"cell": {"a": 5.154, "b": 5.175, "c": 5.311, "alpha": 91.42, "beta": 90.39, "gamma": 91.58}, "sites": [["Ce", "1a", 0, 0, 0], ["Hf", "1a", 0.0246, 0.5139, 0.4563], ["Hf", "1a", 0.4815, 0.5132, 0.9538], ["Hf", "1a", 0.4838, 0.0194, 0.513], ["O", "1a", 0.2192, 0.2694, 0.705], ["O", "1a", 0.244, 0.7559, 0.74], ["O", "1a", 0.2951, 0.7592, 0.2535], ["O", "1a", 0.2996, 0.2706, 0.2233], ["O", "1a", 0.6626, 0.1782, 0.8456], ["O", "1a", 0.7218, 0.6904, 0.6495], ["O", "1a", 0.8116, 0.6293, 0.1434], ["O", "1a", 0.8166, 0.1615, 0.365]], "relaxed_in": "r²SCAN", "starting_structure": "an ordered model of a disordered alloy, made by putting other elements into a structure from the Materials Project or the Crystallography Open Database and relaxing it with the learned potential PET-OMat"}, "ground_state": {"method": "r²SCAN", "program": "dft", "energy_above_hull_meV_per_atom": 56, "magnetic_order": "none"}, "notes_on_the_results": {"notes": ["The bands have a gap of 2.08 eV, against a gap of 2.20 eV without spin–orbit coupling. r²SCAN puts empty f bands too low and filled ones too high, so these results would be unreliable if the narrow f bands of Ce lay near a band edge, which this calculation doesn't tell.", "Within 0.3 eV of their top, the valence bands have maxima at Γ (one valley), at Γ (one valley, 0.15 eV lower) and at the zone-boundary point k = (0, 0, 0.5) (one valley, with one spin, 0.19 eV lower). Here k is in the reciprocal axes of the conventional cell. Valleys with a barrier of under 15 meV between them count as one. Where the coupling parts the spins, a valley that is named for a point may lie beside it.", "The highest power factor is sought among the dopings of 10¹⁷ to 10²¹ per cm³ that give the coefficient the carriers' own sign, and leave the Fermi level within 0.5 eV of the gap. At 600 and 900 K it is still rising at one of those limits."]}, "run_times": {"this_property": ["r²SCAN+SOC single point with band energies, 2 runs (12 atoms, 72 k-points): 95 s (bands at 126 k-points) and 2.1 min (bands at 183 k-points) on 16 vCPUs (AMD EPYC).", "BoltzTraP2, band interpolation and Boltzmann transport (12 atoms, 30 bands, 269 irreducible k-points): 13 s on 4 vCPUs (AMD EPYC).", "BoltzTraP2, band interpolation and search for valleys (12 atoms, 30 bands, 269 irreducible k-points): 4 s on 4 vCPUs (AMD EPYC).", "Together these used 61 vCPU-minutes."]}}